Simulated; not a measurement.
{"formula": "Ba3MgRe2O9", "space_group": "P-3m1", "property": "effective masses", "method": {"name": "r²SCAN without spin–orbit coupling or phonons, as the bare bands' conductivity masses, averaged over each edge's carriers at 300 K", "program": "The DFT code and BoltzTraP2 26.3.1", "known_error": "We have no test on magnets, whose masses depend strongly on the functional."}, "notes": ["A carrier's mass is the harmonic mean over directions.", "The distance to the next band is the least at one k-point, among the states within 0.1 eV of the edge.", "The masses are averaged over magnetic domains.", "Spin–orbit coupling on its heavy atoms can change the masses markedly.", "The moments are held in their order, which a real crystal may have lost at 300 K. Another order, even of nearly the same energy, can halve or double a heavy mass.", "The remaining notes are on the crystal's structure and ground state.", "The ground state's two gaps alone don't show whether spin–orbit coupling has inverted the bands.", "The magnetic orders were compared without spin–orbit coupling, which is strong on Re, and can change which is lowest.", "r²SCAN can choose the wrong magnetic order, or give one to a crystal that really has none."], "caution": "Some of these results are doubtful; see the notes after them.", "values": {"electron_mass_mₑ": 1.4, "electron_masses_by_direction_mₑ": {"in the ab plane": 1.2, "along c": 2.0}, "electron_density_of_states_mass_mₑ": 4.5, "effective_density_of_conduction_states_at_300_K_per_cm3": 2.4e+20, "distance_to_the_next_conduction_band_of_its_spin_eV": 0.01, "hole_mass_mₑ": 2.1, "hole_masses_by_direction_mₑ": {"in the ab plane": 1.5, "along c": 12}, "hole_density_of_states_mass_mₑ": 5.4, "effective_density_of_valence_states_at_300_K_per_cm3": 3.1e+20, "distance_to_the_next_valence_band_of_its_spin_eV": 0.0}, "structure": {"cell": {"a": 5.712, "c": 7.004}, "sites": [["Ba", "1a", 0, 0, 0], ["Ba", "2d", "1/3", "2/3", 0.342], ["Mg", "1b", 0, 0, 0.5], ["Re", "2d", "1/3", "2/3", 0.8344], ["O", "3e", 0.5, 0, 0], ["O", "6i", 0.1731, 0.8269, 0.6769]], "relaxed_in": "r²SCAN", "starting_structure": "a calculated one, made by putting other elements into a structure from the Materials Project or the Crystallography Open Database and relaxing it with the learned potential PET-OMat"}, "ground_state": {"method": "r²SCAN", "program": "dft", "energy_above_hull_meV_per_atom": 10, "magnetic_order": "antiferromagnetic"}, "notes_on_the_results": {"notes": ["The gap of these bands, 0.12 eV, is well under HSE06's, 1.19, but HSE06 can overstate the gaps of such compounds, so either may be the nearer.", "The real crystal may be a metal, without these band edges.", "The magnetic cell is twice as large as the crystal's primitive cell. That folds the bands, so the next band can be the same one, brought from another wavevector.", "The remaining notes are on the crystal's structure and ground state.", "In its magnetic order, a distortion strains the crystal by up to 1.6% and shifts atoms by up to 0.02 Å, which is averaged out in the structure that is given.", "Without a U, the gap in r²SCAN of a compound with moments on an open d shell can be several times too narrow."]}, "run_times": {"this_property": ["r²SCAN single point with band energies, 6 runs (30 atoms, 288 k-points, spin-polarised): from 1.8 min to 4.5 min (both of those: bands at 320 k-points) on 16 vCPUs, summing to 16 min.", "BoltzTraP2, band interpolation and Boltzmann transport (30 atoms, 10 bands, 651 irreducible k-points): 21 s on 4 vCPUs (AMD EPYC).", "Together these used 4.2 vCPU-hours."]}}